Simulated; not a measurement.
{"formula": "K2NpF6", "space_group": "Immm", "property": "band gap", "method": {"name": "HSE06, without phonons or spin–orbit coupling", "program": "dft", "known_error": "We have no test on such magnets, and in our tests on four magnetic dioxides of actinides HSE06 missed the measured gap by 0.3 eV on average."}, "notes": ["The least direct gap is taken within one spin.", "Spin–orbit coupling, which is left out, splits a partly filled f shell, and may change this gap markedly.", "Coordinates of k are in the reciprocal axes of the conventional cell.", "The remaining notes are on the crystal's structure and ground state.", "A partly filled 5f shell has several states in r²SCAN, and a calculation can end in one that is up to 0.1 eV per atom above the lowest, with another gap and another ranking of the magnetic orders.", "The ground state's moments on neptunium are the spins alone, without the orbital moments that spin–orbit coupling brings. The real moments on neptunium, and their order, may be quite different, or they may vanish.", "r²SCAN puts the filled 5f levels of neptunium too high and the empty ones too low, so the real gap may be much wider than r²SCAN's, as it was by 1.5 to 2 eV in our tests of three dioxides.", "r²SCAN can choose the wrong magnetic order, or give one to a crystal that really has none."], "caution": "The crystal's structure or ground state is in some doubt; see the notes after the results.", "structure": {"cell": {"a": 4.071, "b": 6.088, "c": 12.288}, "sites": [["K", "4i", 0, 0, 0.3322], ["Np", "2a", 0, 0, 0], ["F", "4h", 0, 0.2979, 0.5], ["F", "8l", 0, 0.223, 0.1409]], "relaxed_in": "r²SCAN", "starting_structure": "a calculated one, made by putting other elements into a structure from the Materials Project or the Crystallography Open Database and relaxing it with the learned potential PET-OMat"}, "values": {"band_gap_eV": 3.98, "gap_type": "indirect, but nearly direct", "valence_top_at": "zone-boundary point k = (0.5, 0, 0.5)", "conduction_bottom_at": "zone-boundary point k = (0.5, 0.5, 0)", "least_direct_gap_eV": 4.01, "least_direct_gap_at": "zone-boundary point k = (0.5, 0.5, 0)", "band_gap_with_spin_orbit_eV": null}, "ground_state": {"method": "r²SCAN", "program": "dft", "energy_above_hull_meV_per_atom": 0, "band_gap_eV": 1.57, "band_gap_with_spin_orbit_eV": 1.54, "magnetic_order": "ferromagnetic", "kind_of_order_is_decided_in_this_method": false}, "notes_on_the_results": {"notes": ["Both edges belong to the majority spin.", "HSE06 with spin–orbit coupling isn't set up here for magnets. The change that the coupling makes in r²SCAN would leave a gap of 3.94 eV, but what it does to this partly filled shell there needn't hold in HSE06.", "The remaining notes are on the crystal's structure and ground state.", "The magnetic order is undecided, since the lowest states are too close to rank with confidence."]}, "run_times": {"this_property": ["HSE06 single point with band energies, 2 runs (9 atoms, 48 k-points, bands at 2 k-points, spin-polarised): 88 to 99 s each on 16 vCPUs (Intel Xeon).", "PBEsol+U single point, 2 runs (9 atoms, 16 k-points, spin-polarised): 8 to 9 s each on 4 vCPUs (Intel Xeon).", "PBEsol+U search for the lowest filling of the orbitals (9 atoms, 16 k-points, spin-polarised, light settings): 27 s on 4 vCPUs (Intel Xeon).", "Together these used 53 vCPU-minutes."]}}